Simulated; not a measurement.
{"formula": "Li2AgRhF8", "space_group": "Cmmm", "property": "effective masses", "method": {"name": "r²SCAN without spin–orbit coupling or phonons, as the bare bands' conductivity masses, averaged over each edge's carriers at 300 K", "program": "The DFT code and BoltzTraP2 26.3.1"}, "notes": ["A carrier's mass is the harmonic mean over directions.", "The distance to the next band is the least at one k-point, among the states within 0.1 eV of the edge.", "The masses are averaged over magnetic domains.", "The moments are held in their order, which a real crystal may have lost at 300 K. Another order, even of nearly the same energy, can halve or double a heavy mass.", "Values are capped at 50 mₑ. A heavier mass is only rough, and the interpolation's noise can make it far too light.", "The remaining notes are on the crystal's structure and ground state.", "r²SCAN can choose the wrong magnetic order, or give one to a crystal that really has none."], "caution": "Some of these results are doubtful; see the notes after them.", "values": {"electron_mass_mₑ": 37, "electron_masses_by_direction_mₑ": {"along a": 25, "along b": 25, "along c": "over 50"}, "electron_density_of_states_mass_mₑ": 19, "effective_density_of_conduction_states_at_300_K_per_cm3": 2e+21, "distance_to_the_next_conduction_band_of_its_spin_eV": 0.66, "hole_mass_mₑ": 3.7, "hole_masses_by_direction_mₑ": {"along c": 2.3, "along a": 2.6, "along b": "over 50"}, "hole_density_of_states_mass_mₑ": 6.1, "effective_density_of_valence_states_at_300_K_per_cm3": 3.8e+20, "distance_to_the_next_valence_band_of_its_spin_eV": 0.02}, "structure": {"cell": {"a": 6.508, "b": 6.517, "c": 6.712}, "sites": [["Li", "4k", 0, 0, 0.2318], ["Ag", "2b", 0.5, 0, 0], ["Rh", "2c", 0.5, 0, 0.5], ["F", "4g", 0.1878, 0, 0], ["F", "4h", 0.2096, 0, 0.5], ["F", "8n", 0, 0.2999, 0.2886]], "relaxed_in": "r²SCAN", "starting_structure": "a calculated one from the Alexandria database"}, "ground_state": {"method": "r²SCAN", "program": "dft", "energy_above_hull_meV_per_atom": 31, "magnetic_order": "antiferromagnetic"}, "notes_on_the_results": {"notes": ["Electrons: 24.8 mₑ along a, 24.9 along b and 1300 along c, with a harmonic mean of 36.9. Their density-of-states mass, with all bands and valleys, is 18.8 mₑ. At the edge's own wavevector, the next band of its spin lies 0.80 eV higher. Among the states within 0.1 eV of the edge, that vertical distance falls to about 0.66 eV.", "Holes: 2.34 mₑ along c, 2.59 along a and 120 along b, with a harmonic mean of 3.65. Their density-of-states mass, with all bands and valleys, is 6.12 mₑ. At the edge's own wavevector, the next band of its spin lies 0.14 eV lower. Among the states within 0.1 eV of the edge, that vertical distance falls to about 0.02 eV.", "The gap of these bands, 0.30 eV, is well under HSE06's, 2.06, so their edges may be other states than the real ones, or have other shapes.", "The magnetic cell is twice as large as the crystal's primitive cell. That folds the bands, so the next band can be the same one, brought from another wavevector.", "The remaining notes are on the crystal's structure and ground state.", "In its magnetic order, a distortion shifts atoms by up to 0.01 Å, which is averaged out in the structure that is given.", "Without a U, the gap in r²SCAN of a compound with moments on an open d shell can be several times too narrow.", "The ground state leaves out spin–orbit coupling, which is strong on Rh, and can change or remove the moments, and with them the order and any gap."], "on_the_method": {"known_error": "We have no test on magnets or on bands as narrow as its electrons' and holes', whose masses depend strongly on the functional, and whose real carriers often hop as small polarons."}}, "run_times": {"this_property": ["r²SCAN single point with band energies, 6 runs (24 atoms, 320 k-points, spin-polarised): from 37 s (bands at 63 k-points) to 2.1 min (bands at 288 k-points) on 16 vCPUs, summing to 6.3 min.", "BoltzTraP2, band interpolation and Boltzmann transport (24 atoms, 6 bands, 357 irreducible k-points): 5 s on 4 vCPUs (Intel Xeon).", "Together these used 1.7 vCPU-hours."]}}